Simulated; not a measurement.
{"formula": "RbMnIBr2", "space_group": "P2_1/m", "property": "effective masses", "method": {"name": "r²SCAN+U+rVV10 without spin–orbit coupling or phonons, as the bare bands' conductivity masses, averaged over each edge's carriers at 300 K", "program": "The DFT code and BoltzTraP2 26.3.1"}, "notes": ["A carrier's mass is the harmonic mean over directions.", "The distance to the next band is the least at one k-point, among the states within 0.1 eV of the edge.", "The masses are averaged over magnetic domains.", "Spin–orbit coupling on its heavy atoms can change the masses markedly.", "The moments are held in their order, which a real crystal may have lost at 300 K. Another order, even of nearly the same energy, can halve or double a heavy mass.", "These masses can depend strongly on the U, and with the same U two codes differed by a quarter in one of our tests. Real carriers in such a crystal may hop as small polarons, which are left out.", "The remaining notes are on the crystal's structure and ground state.", "In our tests on five chlorides and bromides, the gap in r²SCAN with a U was up to 1.5 eV too narrow.", "With spin–orbit coupling a gap in r²SCAN+U+rVV10 is usually too narrow, so it needn't be nearer the real one than the gap without.", "r²SCAN+U+rVV10 can choose the wrong magnetic order, or give one to a crystal that really has none."], "caution": "Some of these results are doubtful; see the notes after them.", "structure": {"cell": {"a": 8.097, "b": 5.777, "c": 7.654, "beta": 82.78}, "sites": [["Rb", "2e", 0.1086, 0.25, 0.2991], ["Mn", "2e", 0.4643, 0.25, 0.8201], ["I", "2e", 0.1339, 0.25, 0.8036], ["Br", "2e", 0.5312, 0.25, 0.1387], ["Br", "2e", 0.7003, 0.25, 0.5813]], "relaxed_in": "r²SCAN+U+rVV10 (U = 1.7 eV on Mn)", "starting_structure": "a calculated one from the Alexandria database"}, "values": {"electron_mass_mₑ": 1.5, "electron_masses_by_direction_mₑ": {"along b": 1.0, "at 3° from the normal to the bc plane": 1.8, "at 3° from c": 2.2}, "electron_density_of_states_mass_mₑ": 1.1, "effective_density_of_conduction_states_at_300_K_per_cm3": 2.7e+19, "distance_to_the_next_conduction_band_of_its_spin_eV": 0.06, "hole_mass_mₑ": 4.1, "hole_masses_by_direction_mₑ": {"along a": 2.2, "normal to the ab plane": 6.8, "along b": 7.8}, "hole_density_of_states_mass_mₑ": 4.6, "effective_density_of_valence_states_at_300_K_per_cm3": 2.5e+20, "distance_to_the_next_valence_band_of_its_spin_eV": 0.01}, "ground_state": {"method": "r²SCAN+U+rVV10", "program": "dft", "energy_above_hull_meV_per_atom": 55, "magnetic_order": "antiferromagnetic"}, "notes_on_the_results": {"notes": ["The magnetic cell is twice as large as the crystal's primitive cell. That folds the bands, so the next band can be the same one, brought from another wavevector.", "The remaining notes are on the crystal's structure and ground state.", "The crystal's relaxation moved far from the starting structure."], "on_the_method": {"known_error": "We have no test on magnets or on bands as narrow as its holes', whose masses depend strongly on the functional and the U, and whose real carriers often hop as small polarons."}}, "run_times": {"this_property": ["r²SCAN+U+rVV10 single point with band energies, 6 runs (20 atoms, 60 k-points, spin-polarised): from 48 s (bands at 126 k-points) to 3.4 min (bands at 320 k-points) on 16 vCPUs, summing to 13 min.", "BoltzTraP2, band interpolation and Boltzmann transport (20 atoms, 30 bands, 703 irreducible k-points): 51 s on 4 vCPUs (AMD EPYC).", "Together these used 3.5 vCPU-hours."]}}